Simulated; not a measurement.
{"formula": "Mn4CoAl5", "space_group": "P4/mmm", "property": "surface energy and work function", "of": {"face": "(1 0 5)", "termination": "Mn4CoAl5, with Mn4CoAl5 at 2.16 Å beneath it as cut"}, "method": {"name": "r²SCAN on a slab", "program": "dft", "known_error": "In our r²SCAN tests on four faces of Fe and Ni, work functions were 0.25 to 1.0 eV too low, and Fe's mean surface energy matched measurement; other magnets' are untested."}, "notes": ["The slab was started in the crystal's magnetic order, and no other was tried at the face.", "The surface stress is rough: in our test on one face of a metal, it went from 0.8 to 1.9 N/m with the mesh and the thickness.", "The moments are sizes, for each element's outermost atoms, however deep those lie. Each is within a sphere whose radius is about 0.4 of its atom's shortest bond, so a change in that bond at the face changes the value by that alone.", "The cut breaks 25.9 Mn–Al (2.65 to 2.67 Å), 9.7 Al–Al (2.80 to 2.85 Å), 6.5 Co–Al (2.44 Å), 6.5 Mn–Mn (2.80 Å) and 1.6 Co–Co (2.80 Å) bonds per nm², for the two new faces together.", "The slab is bare and stoichiometric. A learned potential (PET-OMat) chose its cut and starting positions, from which r²SCAN relaxed it. A reconstruction may have been missed, and no other thickness was tried.", "The remaining notes are on the crystal's structure and ground state.", "r²SCAN puts the magnetic metals Cr, Fe and Co too low in energy beside many of their compounds, so one that has been made can seem unstable, most of all where that element is among its competing phases.", "r²SCAN can give a metal moments that are too large, or that the real one lacks, and can choose the wrong order.", "r²SCAN's large moments on Mn made several metals' volumes over 5% too large in our tests."], "values": {"surface_energy_J_per_m2": 1.73, "work_function_eV": 4.68, "tensile_surface_stress_averaged_over_directions_N_per_m": 0.7, "outer_atoms_move_out_from_slab_middle_A": {"Al": {"least": 0.06, "greatest": 0.18}, "Mn": {"least": -0.05, "greatest": 0.07}, "Co": 0.05}, "moment_within_spheres_of_topmost_atoms_μB": {"Mn": 3.7, "Co": 1.02}, "their_moment_within_spheres_in_the_crystal_μB": {"Mn": 3.08, "Co": 0.48}}, "structure": {"cell": {"a": 2.798, "c": 17.055}, "sites": [["Mn", "2g", 0, 0, 0.1869], ["Mn", "2g", 0, 0, 0.3954], ["Co", "1a", 0, 0, 0], ["Al", "1d", 0.5, 0.5, 0.5], ["Al", "2h", 0.5, 0.5, 0.0834], ["Al", "2h", 0.5, 0.5, 0.2905]], "relaxed_in": "r²SCAN", "starting_structure": "a calculated one from the Alexandria database", "slab": {"atoms": 100, "thickness_A": 10.8, "surface_cell": {"a": 2.8, "b": 44.12, "gamma": 90.0}}}, "ground_state": {"method": "r²SCAN", "program": "dft", "energy_above_hull_meV_per_atom": 9, "magnetic_order": "antiferromagnetic"}, "run_times": {"this_property": ["The learned potential PET-OMat, first guess at the structure, which DFT may not use (20 atoms): 8 s on 4 vCPUs (AMD EPYC).", "The learned potential PET-OMat, screening and relaxations of candidate slabs, 4 runs: from 32 s (at most 96 atoms, 1 face) to 84 s (at most 152 atoms, 6 faces) on 16 vCPUs (Intel Xeon), summing to 3.9 min.", "r²SCAN relaxation in a fixed cell, 4 runs (spin-polarised, cell with vacuum): from 34 s (20 atoms, 169 k-points, 4 steps) to 5.8 min (80 atoms, 26 k-points, 5 steps) on 16 vCPUs (AMD EPYC), summing to 10 min.", "r²SCAN single point, 7 runs (spin-polarised): from 50 s (20 atoms, 400 k-points, cell with vacuum) to 4.5 min (100 atoms, 40 k-points, cell with vacuum) on 16 vCPUs (AMD EPYC), summing to 13 min.", "Together these used 7.3 vCPU-hours.", "These runs were for 4 cuts of its faces together."]}}